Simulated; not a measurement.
{"formula": "OsCl2F2", "space_group": "Cmmm", "property": "Mössbauer parameters", "of": {"nucleus": "189Os"}, "method": {"name": "r²SCAN+rVV10", "program": "dft", "known_error": "These runs use the DFT code's usual PAW data, as the ground state did."}, "notes": ["The parameters are for atoms at rest. Velocities are for the γ ray of 36.2 keV. The coupling is eQVzz, for the ground level's tabulated quadrupole moment Q of +860 mb (Stone, IAEA, INDC(NDS)-0833, 2021).", "The hyperfine field rests on the calculated magnetic order, leaves out its orbital and dipolar parts, which can be as large, and isn't given as a value. It has hardly been tested at this nucleus, and may be several times off.", "The isomer shift is against a source of ¹⁸⁹Ir, from the density at the nucleus by a straight line that is fitted to the measured shifts of 5 sites. So few sites, none of them in an alloy, make the known error itself unsure, and three of them are complex ions, which we calculated in salts of our own choice. We haven't compared this nucleus's calculated couplings with measured ones.", "Spin–orbit coupling is left out, which can move the gradients at and beside Os. In our tests it moved some heavy elements' by next to nothing, and Bi's in Bi₂Se₃ by over half.", "The gradients are those of the magnetic state, whose order, uneven filling of the orbitals or slight distortion can give a site a gradient or an asymmetry that the structure's symmetry forbids.", "The gradient at Os depends on how its open d shell is filled, which spin–orbit coupling, left out here, can change. In our tests on four salts of Fe with nearly degenerate d orbitals, the splittings were mostly 1.6 to 3 times too large.", "The remaining notes are on the crystal's structure and ground state.", "Without a U, the gap in r²SCAN+rVV10 of a compound with moments on an open d shell can be several times too narrow.", "The magnetic orders were compared without spin–orbit coupling, which is strong on Os, and can change which is lowest.", "r²SCAN+rVV10 can choose the wrong magnetic order, or give one to a crystal that really has none."], "caution": "The crystal's structure or ground state is in some doubt; see the notes after the results.", "structure": {"cell": {"a": 7.301, "b": 6.735, "c": 3.548}, "sites": [["Os", "2a", 0, 0, 0], ["Cl", "4j", 0, 0.2304, 0.5], ["F", "4g", 0.2583, 0, 0]], "relaxed_in": "r²SCAN+rVV10", "starting_structure": "a calculated one, made by putting other elements into a structure from the Materials Project or the Crystallography Open Database and relaxing it with the learned potential PET-OMat"}, "values": {"sites": {"Os": {"isomer_shift_mm_per_s": 0.74, "quadrupole_coupling_mm_per_s": 3.79, "Vzz_1e21_V_per_m2": 5.32, "asymmetry": 0.74, "Vzz_axis": "along b", "contact_hyperfine_field_T": null}}}, "ground_state": {"method": "r²SCAN+rVV10", "program": "dft", "energy_above_hull_meV_per_atom": 0, "magnetic_order": "antiferromagnetic"}, "notes_on_the_results": {"notes": ["At Os the calculation gives a contact hyperfine field of size 69.3 T.", "By Löwdin's projections in the DFT code, Os's d orbitals hold 6.13 electrons, and dxy + dx²−y² − (dxz + dyz)/2 − dz² is −0.42, with z along the axis of Vzz. These counts move charge from anions to cations, so they compare only between sites with like neighbours, and to about 0.03 electron. A positive imbalance makes Vzz more positive, but uneven p orbitals, which aren't counted, often outweigh it.", "The remaining notes are on the crystal's structure and ground state.", "The crystal's relaxation moved far from the starting structure.", "By the formula's charges, its Os has four 5d electrons, and in an octahedron spin–orbit coupling usually leaves such an ion with no moment (J = 0). So the real crystal may well have no moments on Os, and no order of them. In our tests K₂OsBr₆ and Ba₂YIrO₆ kept their moments even with the coupling, though both are really non-magnetic (Warzanowski et al., doi:10.1103/PhysRevB.108.125120, 2023; and Hammerath et al., arXiv:1707.06027, 2017)."]}, "run_times": {"this_property": ["r²SCAN+rVV10 single point with electric field gradients (10 atoms, 216 k-points, spin-polarised): 20 s on 4 vCPUs (Intel Xeon).", "r²SCAN+rVV10 single point (10 atoms, 216 k-points, spin-polarised): 10 s on 16 vCPUs (AMD EPYC).", "Together these used 4.0 vCPU-minutes."]}}